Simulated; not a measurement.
{"series": "CC(O)CO* → CCO* + CO*, on the clean faces of conductors", "what_changes": "the face", "about": "These values are gathered from the members' own records, and the series may have further members that aren't given here. A pair of members is compared in the methods that have both. The methods disagree on it if two put it in opposite orders, each by more than any stated margin, and it's otherwise too close to tell if one is within that margin. Signs are counted likewise. A percentage is null where the mean size is within the margin. Agreement between methods doesn't show that they're right.", "quantities": [{"quantity": "the reaction's energy, in eV", "methods_and_checks": ["Plane-wave PAW DFT. rev-vdW-DF2 made the structures and vibrations, from starts that learned potentials proposed, and r²SCAN+rVV10, optB88-vdW and RPBE are single points on those structures. optB88-vdW is close kin to rev-vdW-DF2, so their agreement shows little, and RPBE has no dispersion, so it binds large fragments too weakly. A star marks what is adsorbed. Each fragment is alone in its cell on a clean face, where a film that grows is crowded and rough. Energies are electronic, with no zero-point energy unless they say so. Against 9 binding energies of H, O and small molecules on Ru, Rh and Ir, derived from measurements, the mean absolute error was 0.33 eV (29% of the mean size) in rev-vdW-DF2, 0.49 (43%) in r²SCAN+rVV10, 0.33 (29%) in optB88-vdW and 0.29 (25%) in RPBE. In rev-vdW-DF2, all of them were too strong. RPBE's error is mostly that of NH₃ and two alkanes, which it binds too weakly or not at all. In rev-vdW-DF2, 7 differences between them of over 0.2 eV (0.61 on average) were 25% off, and 100% had the right sign. So rev-vdW-DF2 missed our pass mark (0.2 eV and 25%, with differences under 50% off and 85% right in sign). Trends between faces are barely tested. No measured case had a halogen, a precursor or a large ligand, or was on Mo or a compound. No measured case had B, Si, P, a bare cluster or a C–C scission, and the error in an energy of formation grows with each atom."], "members": [{"member": "Ir(100)", "rev-vdW-DF2": -1.57, "r²SCAN+rVV10": -1.73, "optB88-vdW": -1.6, "RPBE": -1.63}, {"member": "Mo(111)", "rev-vdW-DF2": -0.69, "r²SCAN+rVV10": -0.59, "optB88-vdW": -0.62, "RPBE": -0.91}], "agreement": {"margin": 0.05, "all methods but RPBE": {"on_each_member's_sign": {"agree": 2, "disagree": 0}, "on_each_pair's_order": {"agree": 1, "disagree": 0}}, "all methods": {"on_each_member's_sign": {"agree": 2, "disagree": 0}, "on_each_pair's_order": {"agree": 1, "disagree": 0}}, "r²SCAN+rVV10 against rev-vdW-DF2": {"on_each_member's_sign": {"agree": 2, "disagree": 0}, "on_each_pair's_order": {"agree": 1, "disagree": 0}, "mean_difference": -0.03, "mean_absolute_difference_as_percent_of_the_mean_size": 11.5, "mean_absolute_difference_in_changes_between_members_as_percent_of_their_mean_size": 29.5}, "optB88-vdW against rev-vdW-DF2": {"on_each_member's_sign": {"agree": 2, "disagree": 0}, "on_each_pair's_order": {"agree": 1, "disagree": 0}, "mean_difference": 0.02, "mean_absolute_difference_as_percent_of_the_mean_size": 4.4, "mean_absolute_difference_in_changes_between_members_as_percent_of_their_mean_size": 11.4}, "RPBE against rev-vdW-DF2": {"on_each_member's_sign": {"agree": 2, "disagree": 0}, "on_each_pair's_order": {"agree": 1, "disagree": 0}, "mean_difference": -0.14, "mean_absolute_difference_as_percent_of_the_mean_size": 12.4, "mean_absolute_difference_in_changes_between_members_as_percent_of_their_mean_size": 18.2}}}, {"quantity": "the barrier, as the rise from the reactants to the highest of them, the top and the products, in eV", "methods_and_checks": ["Plane-wave PAW DFT. rev-vdW-DF2 made the structures and vibrations, from starts that learned potentials proposed, and r²SCAN+rVV10, optB88-vdW and RPBE are single points on those structures. optB88-vdW is close kin to rev-vdW-DF2, so their agreement shows little, and RPBE has no dispersion, so it binds large fragments too weakly. A star marks what is adsorbed. Each fragment is alone in its cell on a clean face, where a film that grows is crowded and rough. Energies are electronic, with no zero-point energy unless they say so. Against 15 barriers of small molecules on Ru, Rh, Ir and NiAl, derived from measurements (three are those of functionals that match molecular beams, one of them RPBE), the mean absolute error was 0.41 eV (46% of the mean size) in rev-vdW-DF2, 0.50 (55%) in r²SCAN+rVV10, 0.35 (39%) in optB88-vdW and 0.16 (18%) in RPBE. On average rev-vdW-DF2 put the 7 from the gas 0.56 eV (77%) too low, the 5 splittings on the surface 0.29 eV (31%) too low and the 3 recombinations 0.28 eV (22%) too high. In rev-vdW-DF2, 29 differences between them of over 0.2 eV (0.87 on average) were 58% off, and 86% had the right sign. So rev-vdW-DF2 missed our pass mark (0.2 eV and 25%, with differences under 50% off and 85% right in sign). RPBE met it. Trends between faces are barely tested. No measured case had a halogen, a precursor or a large ligand, or was on Mo or a silicide. No measured case had B, Si, P, a bare cluster or a C–C scission, and the error in an energy of formation grows with each atom."], "members": [{"member": "Ir(100)", "rev-vdW-DF2": 0.15, "r²SCAN+rVV10": 0.16, "optB88-vdW": 0.14, "RPBE": 0.15}, {"member": "Mo(111)", "rev-vdW-DF2": 0.6, "r²SCAN+rVV10": 0.63, "optB88-vdW": 0.63, "RPBE": 0.51}], "agreement": {"margin": 0.05, "all methods but RPBE": {"on_each_member's_sign": {"agree": 2, "disagree": 0}, "on_each_pair's_order": {"agree": 1, "disagree": 0}}, "all methods": {"on_each_member's_sign": {"agree": 2, "disagree": 0}, "on_each_pair's_order": {"agree": 1, "disagree": 0}}, "r²SCAN+rVV10 against rev-vdW-DF2": {"on_each_member's_sign": {"agree": 2, "disagree": 0}, "on_each_pair's_order": {"agree": 1, "disagree": 0}, "mean_difference": 0.02, "mean_absolute_difference_as_percent_of_the_mean_size": 5.3, "mean_absolute_difference_in_changes_between_members_as_percent_of_their_mean_size": 4.4}, "optB88-vdW against rev-vdW-DF2": {"on_each_member's_sign": {"agree": 2, "disagree": 0}, "on_each_pair's_order": {"agree": 1, "disagree": 0}, "mean_difference": 0.01, "mean_absolute_difference_as_percent_of_the_mean_size": 5.3, "mean_absolute_difference_in_changes_between_members_as_percent_of_their_mean_size": 8.9}, "RPBE against rev-vdW-DF2": {"on_each_member's_sign": {"agree": 2, "disagree": 0}, "on_each_pair's_order": {"agree": 1, "disagree": 0}, "mean_difference": -0.045, "mean_absolute_difference_as_percent_of_the_mean_size": 12.0, "mean_absolute_difference_in_changes_between_members_as_percent_of_their_mean_size": 20.0}}}]}